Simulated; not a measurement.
{"formula": "MnSn2F11", "space_group": "C2", "property": "refractive index and optical absorption", "method": {"name": "r²SCAN+U by independent particles, moved to HSE06's gap, without excitons, local fields, phonons or spin–orbit coupling", "program": "dft", "known_error": "We have no test on magnets, and in our tests on 54 other crystals with direct gaps over 1.2 eV, it missed the refractive index measured below the gap by 3% on average."}, "notes": ["The onsets share the error of HSE06's gap. In our tests on 44 magnetic insulators of 3d metals, HSE06 missed the measured gap, mostly an edge of absorption, by 0.7 eV on average, and was usually too wide.", "The remaining notes are on the crystal's structure and ground state.", "In our tests on five chlorides and bromides, the gap in r²SCAN with a U was up to 1.5 eV too narrow. We have tested no fluoride, whose gap may be several eV too narrow.", "r²SCAN+U can choose the wrong magnetic order, or give one to a crystal that really has none."], "caution": "Some of these results are doubtful; see the notes after them.", "values": {"refractive_index_at_long_wavelengths": 1.55, "electronic_permittivity": 2.41, "refractive_index_at_589_nm": 1.58, "refractive_index_at_589_nm_by_polarisation": {"along b": 1.54, "at 14° from a": 1.57, "at 27° from c": 1.61}, "birefringence_at_long_wavelengths": 0.06, "birefringence_at_589_nm": 0.068, "abbe_number": 27, "onset_of_direct_absorption_at_1_per_μm_eV": 3.07, "onset_above_band_gap_eV": 0.16, "onset_of_direct_absorption_at_10_per_μm_eV": 6.55, "direct_absorption_at_589_nm_per_μm": 0, "efficiency_of_an_ideal_solar_cell_0.5_μm_thick_by_direct_absorption_percent": 3.5}, "structure": {"cell": {"a": 13.084, "b": 7.839, "c": 9.233, "beta": 131.18}, "sites": [["Mn", "2a", 0, 0, 0], ["Mn", "2b", 0, 0.3288, 0.5], ["Sn", "4c", 0.2304, 0.7888, 0.9376], ["Sn", "4c", 0.2494, 0.4886, 0.4442], ["F", "4c", 0.0547, 0.7025, 0.7313], ["F", "4c", 0.0784, 0.4929, 0.1918], ["F", "4c", 0.0906, 0.0059, 0.2569], ["F", "4c", 0.1064, 0.1267, 0.5224], ["F", "4c", 0.1022, 0.3284, 0.7626], ["F", "4c", 0.1132, 0.1912, 0.0254], ["F", "4c", 0.1396, 0.8472, 0.0481], ["F", "4c", 0.1434, 0.465, 0.5383], ["F", "4c", 0.1982, 0.8578, 0.6933], ["F", "4c", 0.2147, 0.7411, 0.467], ["F", "4c", 0.2522, 0.5464, 0.0527]], "relaxed_in": "r²SCAN+U (U = 1.7 eV on Mn)", "starting_structure": "a calculated one from the Alexandria database"}, "ground_state": {"method": "r²SCAN+U", "program": "dft", "energy_above_hull_meV_per_atom": 67, "magnetic_order": "ferromagnetic"}, "notes_on_the_results": {"notes": ["Every transition is moved up by 1.61 eV, which makes the least direct gap 2.91 eV, as in HSE06. That is also its band gap.", "The transition across r²SCAN+U's least direct gap, at Γ, is weak: its Kane energy 2|p|²/m is 0.02 eV, as a mean over polarisations. No transition at that point up to 3.0 eV higher has a mean Kane energy of 1 eV.", "Some polarisation reaches 1 per μm at 3.02 eV, and at 3.19 eV all of them do, a spread of 0.17 eV. The first polarisation lies nearly perpendicular to the ab plane and the last at 19° from a, 65° apart.", "Up to 10 eV, the mean ε₂, smoothed by 0.1 eV, has peaks of 0.23 at 3.3 eV and 1.8 at 8.1 eV.", "Sunlight (AM1.5G) offers 2.4 mA/cm² above the band gap of 2.91 eV, of which a film 500 nm thick on a mirror, with no reflection at its front, absorbs 1.5. With only the radiative loss of a perfect absorber with that gap, a film's efficiency would be 3.5%. That is as uncertain as the absorption near the edge.", "The shift exceeds the gap that it corrects, so the strength of the absorption near the edge is uncertain. Where that absorption is strong, the index is uncertain too, even at long wavelengths. In a magnet one shift for all transitions is crude, and those within an ion's own shell, which colour many such crystals, are missing."]}, "run_times": {"this_property": ["HSE06 single point with band energies (28 atoms, 3×3×3 k-mesh, bands at 5 k-points, spin-polarised): 1.7 min on 16 vCPUs (AMD EPYC).", "r²SCAN+U single point with independent-particle optics (28 atoms, 128 k-points, 213 bands, k·p interpolation between the k-points, spin-polarised): 3.5 min on 16 vCPUs (Intel Xeon).", "r²SCAN+U single point with independent-particle optics (28 atoms, 128 k-points, 1 k-point for the optics, 46 empty bands, spin-polarised): 2.0 min on 16 vCPUs (AMD EPYC).", "Together these used 1.9 vCPU-hours."]}}